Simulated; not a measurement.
{"formula": "PtCu3", "space_group": "Pm-3m", "property": "surface energy and work function", "of": {"face": "(1 1 0)", "terminations": ["PtCu, with 2 Cu at 1.30 Å beneath it as cut", "2 Cu, with PtCu at 1.30 Å beneath it as cut"]}, "method": {"name": "r²SCAN on a slab", "program": "dft", "known_error": "In our r²SCAN tests, work functions were 0.2 eV too low on average and up to 0.7 (37 faces of 16 crystals), and five elements' mean surface energies within 21% of measurement; compounds' are untested."}, "notes": ["The surface stress is rough: in our test on one face of a metal, it went from 0.8 to 1.9 N/m with the mesh and the thickness.", "The cut breaks 31.3 Cu–Cu (2.61 Å) and 31.3 Pt–Cu (2.61 Å) bonds per nm², for the two new faces together.", "The slab's two sides differ, so its energy and stress are their means, and any pair of numbers is in the order of the terminations.", "The slab is bare and stoichiometric. A learned potential (PET-OMat) chose its cut and starting positions, from which r²SCAN relaxed it, with its middle held. A reconstruction may have been missed, and no other thickness was tried.", "The values leave out spin–orbit coupling."], "structure": {"cell": {"a": 3.684}, "sites": [["Pt", "1a", 0, 0, 0], ["Cu", "3c", 0, 0.5, 0.5]], "relaxed_in": "r²SCAN", "starting_structure": "a calculated one from the Materials Project", "slab": {"atoms": 24, "thickness_A": 15.6, "surface_cell": {"a": 3.68, "b": 5.21, "gamma": 90.0}}}, "values": {"mean_surface_energy_J_per_m2": 1.92, "work_function_eV": [4.69, 4.62], "mean_tensile_surface_stress_averaged_over_directions_N_per_m": 1.4, "outer_atoms_move_out_from_slab_middle_A": [{"Pt": -0.1, "Cu": -0.09}, {"Cu": -0.14}]}, "ground_state": {"method": "r²SCAN", "program": "dft", "energy_above_hull_meV_per_atom": 0, "magnetic_order": "none"}, "notes_on_the_results": {"notes": ["Another cut of this face gives 1.88 J/m²."]}, "run_times": {"this_property": ["The learned potential PET-OMat, first guess at the structure, which DFT may not use (4 atoms): 12 s on 4 vCPUs (AMD EPYC).", "The learned potential PET-OMat, screening and relaxations of candidate slabs, 3 runs (at most 112 atoms): from 24 s (1 face) to 61 s (8 faces) on 16 vCPUs, summing to 1.9 min.", "r²SCAN relaxation in a fixed cell, 4 runs (cell with vacuum): from 31 s (28 atoms, 49 k-points, 3 steps) to 9.0 min (48 atoms, 35 k-points, 3 steps) on 16 vCPUs (AMD EPYC), summing to 13 min.", "r²SCAN single point, 3 runs (cell with vacuum): from 24 s (28 atoms, 121 k-points) to 7.5 min (48 atoms, 88 k-points) on 16 vCPUs (AMD EPYC), summing to 9.0 min.", "r²SCAN single point, 5 runs: from 23 s (4 atoms, 4,050 k-points) to 2.6 min (8 atoms, 2,200 k-points) on 4 vCPUs (Intel Xeon), summing to 7.9 min.", "Together these used 6.8 vCPU-hours.", "These runs were for 4 cuts of its faces together."]}}